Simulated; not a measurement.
{"formula": "BaMgZn2Br8", "space_group": "P-3", "property": "refractive index and optical absorption", "method": {"name": "r²SCAN+rVV10 by independent particles, moved to HSE06's gap, without excitons, local fields, phonons or spin–orbit coupling", "program": "dft", "known_error": "In our tests on 54 crystals with direct gaps over 1.2 eV, it missed the refractive index measured below the gap by 3% on average, while Abbe numbers were about a quarter too high, and absorption near the edge was often only half the measured."}, "notes": ["The onsets rest on HSE06's gap, which is too narrow in such halides, and leave out excitons, which lower a real edge and so take back part of that error. In our tests on five, that gap lay from 1.5 eV under the measured edge of absorption to 0.3 above it.", "The remaining notes are on the crystal's structure and ground state.", "The gap of a halide in r²SCAN+rVV10 is typically 25 to 35% too narrow, by our tests."], "caution": "Some of these results are doubtful; see the notes after them.", "values": {"refractive_index_at_long_wavelengths": 1.91, "electronic_permittivity": 3.65, "refractive_index_at_589_nm": 1.95, "refractive_index_at_589_nm_by_polarisation": {"across c": 1.96, "along c": 1.94}, "birefringence_at_long_wavelengths": 0.019, "birefringence_at_589_nm": 0.022, "abbe_number": 30, "onset_of_direct_absorption_at_1_per_μm_eV": 4.91, "onset_above_band_gap_eV": 0.05, "onset_of_direct_absorption_at_10_per_μm_eV": 5.61, "direct_absorption_at_589_nm_per_μm": 0, "efficiency_of_an_ideal_solar_cell_0.5_μm_thick_by_direct_absorption_percent": 0.0}, "structure": {"cell": {"a": 6.546, "c": 9.207}, "sites": [["Ba", "1a", 0, 0, 0], ["Mg", "1b", 0, 0, 0.5], ["Zn", "2d", "1/3", "2/3", 0.2622], ["Br", "2d", "1/3", "2/3", 0.0017], ["Br", "6g", 0.0197, 0.3278, 0.6762]], "relaxed_in": "r²SCAN+rVV10", "starting_structure": "a calculated one from the Alexandria database"}, "ground_state": {"method": "r²SCAN+rVV10", "program": "dft", "energy_above_hull_meV_per_atom": 44, "magnetic_order": "none"}, "notes_on_the_results": {"notes": ["Every transition is moved up by 0.62 eV, which makes the least direct gap 4.88 eV, as in HSE06. The band gap in HSE06 is 4.86 eV, and without phonons nothing is absorbed between the two.", "The transition across r²SCAN+rVV10's least direct gap, at Γ, is allowed: its Kane energy 2|p|²/m is 7.29 eV, as a mean over polarisations (11 across c and 0.00 along c). That is summed over the 2 transitions within about 0.03 eV of the lowest.", "Some polarisation reaches 1 per μm at 4.90 eV, and at 5.06 eV all of them do, a spread of 0.17 eV. By axis, it is first reached at 4.90 eV across c and 5.06 eV along c.", "Up to 12 eV, the mean ε₂, smoothed by 0.1 eV, has peaks of 5.0 at 6.8 eV and 6.2 at 8.8 eV.", "Spin–orbit coupling, which is left out, narrows the least direct gap by 0.18 eV, and may move the onsets by as much."]}, "run_times": {"this_property": ["HSE06 single point with band energies (12 atoms, 18 k-points, bands at 3 k-points): 21 s on 16 vCPUs (Intel Xeon).", "r²SCAN+rVV10 single point with independent-particle optics (12 atoms, 48 k-points, 116 bands, k·p interpolation between the k-points): 43 s on 4 vCPUs (Intel Xeon).", "r²SCAN+rVV10 single point with independent-particle optics (12 atoms, 48 k-points, 1 k-point for the optics, 35 empty bands): 25 s on 4 vCPUs (Intel Xeon).", "Together these used 10 vCPU-minutes."]}}